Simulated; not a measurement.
{"formula": "SrMg2Zn2Si2", "space_group": "R-3m", "property": "optical response and colour of a metal", "method": {"name": "r²SCAN", "program": "dft", "known_error": "In our tests on 21 metals, its reflectance near 633 nm missed the measured one by 4 percentage points in the median, but by 19 to 28 in copper, TiN and AuAl₂, and in an earlier test by 38 in VN."}, "notes": ["The spectrum is that of independent particles, without local fields or spin–orbit coupling. The free electrons' damping isn't calculated, but taken as 0.1 eV. The transitions between bands are smeared by 0.1 eV, and their lifetimes, which would smooth peaks and dips, are left out.", "A reflectance is a flat surface's at normal incidence, and the colour is that of its mirror reflection in daylight. They and ε are means over polarisations. The film is free-standing and has that mean ε, and the sunlight is AM1.5G. The sphere is far smaller than the wavelength, and a value for a range is a mean over photon energy. The dip is the lowest clear local minimum from 390 to 750 nm, and its place is only rough.", "The lowest plasmon is taken as the first energy at which ε₁ rises through zero with an ε₂ under 2, or under 5 if that zero is sharp. The strongest peak of energy loss can lie far higher. Over 8 eV ε₁ often grazes zero, so the plasmon can be many eV wide, and another zero could have counted. Its energy hasn't been tested against measurement."], "values": {"unscreened_plasma_energy_of_free_electrons_eV": 4.96, "least_unscreened_plasma_energy_over_polarisations_eV": 2.35, "polarisation_of_plasmon_and_onset": "across c", "lowest_plasmon_eV": 12.8, "interband_onset_eV": null, "reflectance_percent": {"450 nm": 48, "550 nm": 52, "633 nm": 43, "650 nm": 42}, "permittivity_at_633_nm": {"ε1": 8.0, "ε2": 15}, "dip_in_reflectance": {"wavelength_nm": 650, "reflectance_percent": 42}, "interband_ε2": {"0.5 eV": 28, "0.75 eV": 25, "1 eV": 21, "1.25 eV": 14, "1.5 eV": 15, "2 eV": 15, "3 eV": 27, "5 eV": 6.2}, "colour_CIELAB": {"L*": 76, "a*": -5, "b*": 0, "C*": 5}, "sunlight_absorbed_by_an_opaque_piece_percent": 45, "daylight_through_a_10_nm_film_percent": 22, "width_of_hyperbolic_range_eV": 0.0, "absorption_of_a_small_sphere_in_water_um2_per_um3": {"400 to 700 nm": 11, "700 to 1350 nm": 7.8}, "mean_interband_ε2_from_800_to_2500_nm": 20}, "structure": {"cell": {"a": 4.363, "c": 25.396}, "sites": [["Sr", "3a", 0, 0, 0], ["Mg", "6c", 0, 0, 0.1381], ["Zn", "6c", 0, 0, 0.4275], ["Si", "6c", 0, 0, 0.2476]], "relaxed_in": "r²SCAN", "starting_structure": "a calculated one from the Alexandria database"}, "ground_state": {"method": "r²SCAN", "program": "dft", "energy_above_hull_meV_per_atom": 118, "magnetic_order": "none"}, "notes_on_the_results": {"notes": ["The free electrons' plasma energy is 4.96 eV (5.8 across c and 2.4 along c). The plasmon is given for light polarised across c, where the crystal conducts best. That polarisation's ε₁ first rises through zero at 1.44 eV, but with an ε₂ of 15 that is too damped to count as a plasmon. The lowest zero that is sharp, or has little loss, is the plasmon at 12.80 eV.", "Up to 8 eV, the mean ε₂ of the transitions between bands has local peaks of 23 at 2.2 eV and 27 at 3.0 eV. For light polarised across c, the ε₂ of the transitions between bands is already over 1 at 0.3 eV, the lowest energy that is looked at, so no onset is given. A clear window, in which it stays under 1 just above the plasmon, is looked for only where the plasmon lies under 5 eV.", "At 633 nm, by axis, ε is 8.5 + 18i across c and 7.1 + 9.2i along c. Depending on the polarisation, it reflects 47% across c and 35% along c, a contrast of 12 points.", "Between 0.5 and 5 eV, a small sphere of it in water absorbs with its most prominent peak at 2.52 eV, where its cross-section for each volume is 13 μm² per μm³ and ε is 4.8 + 9.0i for the polarisation that absorbs most. By 5 eV that cross-section has risen further, to 71. The sphere's plasmon needs ε₁ near −3.5 and a small ε₂.", "From 2.93 eV to 3.54 eV, ε₁ is negative for one polarisation and positive for another, and that is the widest of several such stretches. But to count as hyperbolic it has to be larger in size than ε₂ in both, and no such range is 0.05 eV wide. Within that stretch it comes nearest at 3.03 eV, where ε is −7.7 + 30i across c and 5.0 + 20i along c."]}, "run_times": {"this_property": ["r²SCAN single point with independent-particle optics (7 atoms, 400 k-points, 78 bands, k·p interpolation between the k-points): 39 s on 4 vCPUs (Intel Xeon)."]}}